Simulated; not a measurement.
{"formula": "CaRh2Si2", "space_group": "I4/mmm", "property": "surface energy and work function", "of": {"face": "(1 0 3)", "termination": "Rh, with Si at 0.34 Å beneath it as cut"}, "method": {"name": "r²SCAN on a slab", "program": "dft", "known_error": "In our r²SCAN tests, work functions were 0.2 eV too low on average and up to 0.7 (37 faces of 16 crystals), and five elements' mean surface energies within 21% of measurement; compounds' are untested."}, "notes": ["The surface stress is rough: in our test on one face of a metal, it went from 0.8 to 1.9 N/m with the mesh and the thickness.", "The slab is bare and stoichiometric. A learned potential (PET-OMat) chose its cut and starting positions, from which r²SCAN relaxed it. A reconstruction may have been missed, and no other thickness was tried."], "structure": {"cell": {"a": 4.072, "c": 10.013}, "sites": [["Ca", "2a", 0, 0, 0], ["Rh", "4d", 0, 0.5, 0.25], ["Si", "4e", 0, 0, 0.3726]], "relaxed_in": "r²SCAN", "starting_structure": "a calculated one from the Materials Project", "slab": {"atoms": 30, "thickness_A": 15.5, "surface_cell": {"a": 4.07, "b": 8.16, "gamma": 104.5}}}, "values": {"surface_energy_J_per_m2": 1.44, "work_function_eV": 3.96, "tensile_surface_stress_averaged_over_directions_N_per_m": -0.4, "outer_atoms_move_out_from_slab_middle_A": {"Rh": -0.21}}, "ground_state": {"method": "r²SCAN", "program": "dft", "energy_above_hull_meV_per_atom": 0, "magnetic_order": "none"}, "notes_on_the_results": {"notes": ["The cut breaks 18.7 Ca–Rh (3.23 Å), 12.4 Ca–Si (3.15 Å), 6.2 Rh–Rh (2.88 Å), 6.2 Rh–Si (2.38 Å) and 3.1 Si–Si (2.55 Å) bonds per nm², for the two new faces together."]}, "run_times": {"this_property": ["The learned potential PET-OMat, first guess at the structure, which DFT may not use (5 atoms): 10 s on 4 vCPUs (Intel Xeon).", "The learned potential PET-OMat, screening and relaxations of candidate slabs, 3 runs (at most 112 atoms): from 35 s (1 face) to 94 s (13 faces) on 16 vCPUs, summing to 2.8 min.", "r²SCAN relaxation in a fixed cell, 5 runs (cell with vacuum): from 14 s (15 atoms, 81 k-points, 5 steps) to 54 s (30 atoms, 45 k-points, 4 steps) on 16 vCPUs (AMD EPYC), summing to 3.0 min.", "r²SCAN single point, 5 runs: from 29 s (5 atoms, 2,548 k-points) to 1.7 min (10 atoms, 1,274 k-points) on 4 vCPUs, summing to 4.5 min.", "r²SCAN single point, 5 runs: from 34 s (10 atoms, 1,260 k-points) to 72 s (40 atoms, 70 k-points, cell with vacuum) on 16 vCPUs (AMD EPYC), summing to 4.2 min.", "Together these used 3.0 vCPU-hours.", "These runs were for 5 cuts of its faces together."]}}